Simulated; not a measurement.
{"formula": "Ba10Al3Ge7", "space_group": "P6_3/mcm", "property": "orbital make-up of the electronic states", "method": {"name": "r²SCAN, with Löwdin's projections of the states", "program": "our DFT code", "known_error": "In our tests on 61 crystals, our DFT code and VASP agreed within 0.05 eV on a centre and 1 point on a share nine times in ten, but another choice of orbitals often changes a share by 10 to 60% of itself, and typically moves a centre by 0.1 eV, or by 0.3 for an early metal's d and 0.7 for a metal's p."}, "notes": ["Our DFT code projects the states on free atoms' orbitals, made orthogonal by Löwdin's method, and our own script averages over energy, so counts and shares are approximate.", "A shell's centre is the mean energy of the middle 80% of its filled states, over all its element's atoms, and its marks are the means around their 10% and 90% points. Its count includes its share of the bonds, so a formally empty shell has one too.", "Energies are from the Fermi level, and states are counted down to −17 eV. A shell may have gaps between its marks, so its centre is a mean and needn't be a level. Weight in a distant band can pull a mark far out, and the centre too.", "Densities of states are of both spins, and are converged to about 5%, except beside narrow peaks and in dips. Those at the Fermi level are averaged over about 0.1 eV, so beside a steep edge they take in its tail.", "The rest of the states lies in shells that aren't named, such as most elements' outer s, or in no orbital, as between the atoms. Most metals' empty p shells aren't projected on, so their neighbours' counts and shares take in part of that weight.", "The empty d shell of Ba is projected on for the shares, and not for the counts.", "The d shell of Ba is wide enough to take in part of the neighbours' states, so its weight at the Fermi level can be too high.", "These states are calculated without spin–orbit coupling, which would split Ba 5p."], "caution": "The crystal's structure or ground state is in some doubt; see the notes after the results.", "values": {"filled_shells": {"Ba 5p": {"electrons_per_atom": 6.0, "centre_eV": -13.97, "lower_mark_eV": -14.5, "upper_mark_eV": -13.7}, "Al 3p": {"electrons_per_atom": 2.3, "centre_eV": -3.25, "lower_mark_eV": -9.0, "upper_mark_eV": -0.9}, "Ge 4s": {"electrons_per_atom": 1.6, "centre_eV": -7.71, "lower_mark_eV": -8.6, "upper_mark_eV": -4.7}, "Ge 4p": {"electrons_per_atom": 3.9, "centre_eV": -1.36, "lower_mark_eV": -3.8, "upper_mark_eV": -0.5}}, "states_at_the_fermi_level_per_eV_per_atom": 0.25, "mean_states_per_eV_per_atom_in_ranges_from_the_fermi_level": {"−1.5 to 0 eV": 0.82, "−0.3 to 0 eV": 0.19, "0 to 0.3 eV": 0.32, "0 to 1.5 eV": 0.56}, "shares_at_the_fermi_level_percent": {"Ba 5d": 55, "Ge 4p": 17, "Al 3p": 16, "Ge 4s": 1, "the rest": 12}, "states_at_the_fermi_level_per_eV_per_atom_of_its_element": {"Ba 5d": 0.28, "Al 3p": 0.26, "Ge 4s": 0.004, "Ge 4p": 0.12}}, "structure": {"cell": {"a": 9.805, "c": 16.578}, "sites": [["Ba", "4c", "1/3", "2/3", 0.25], ["Ba", "4d", "1/3", "2/3", 0], ["Ba", "12k", 0.259, 0, 0.1005], ["Al", "6g", 0.7309, 0, 0.25], ["Ge", "2a", 0, 0, 0.25], ["Ge", "12k", 0.3924, 0, 0.6182]], "relaxed_in": "r²SCAN", "starting_structure": "a measured one from the Crystallography Open Database"}, "ground_state": {"method": "r²SCAN", "program": "our DFT code", "energy_above_hull_meV_per_atom": 0, "magnetic_order": "ferromagnetic", "kind_of_order_is_decided_in_this_method": false}, "notes_on_the_results": {"notes": ["Within 1.5 eV of the Fermi level the density of states, per eV and atom and averaged over about 0.1 eV, is highest (1.21) at −0.80 eV. It stays above half of that from −1.78 to −0.38 eV, which reaches beyond those 1.5 eV. Within 1.5 eV of the Fermi level it is lowest (0.19) at −0.15 eV.", "The remaining notes are on the crystal's structure and ground state.", "The magnetic order is undecided, since a rougher run with opposed spins, which are slight within the atomic spheres, ended near or below parallel spins and wasn't followed up. DFT often gives a metal weak moments that the real one lacks, so this one's may not be real."]}, "run_times": {"this_property": ["Our DFT code, r²SCAN single point with density of states, 2 runs (40 atoms, 75 k-points, 256-point k-mesh for the density of states, spin-polarised): 7.5 to 9.6 min each on 16 vCPUs (AMD EPYC).", "Of these, the runs added for the analysis of the shells (methods run: r²SCAN) used 2.0 vCPU-hours.", "Of these, the runs added for the analysis of the Fermi level (methods run: r²SCAN) used 2.6 vCPU-hours.", "A calculation may also rest on runs that weren't added for it."]}}